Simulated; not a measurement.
{"formula": "La8Ti", "space_group": "I4/mmm", "property": "relaxed structure and formation energy", "method": {"name": "r²SCAN", "program": "dft", "known_error": "On alloys and other crystals with few anions or none in our tests, it missed measured formation enthalpies by 0.05 eV per atom and volumes by 1.5% on average. Its competing phases and elements may have used any of our builds. Put on one zero, their energies agreed within 0.13 meV per atom in nine of ten, but about one magnetic run in fifty ended in another state."}, "notes": ["The hull is built from a list of measured and predicted phases of these elements, in the same method. Most of those were relaxed by a learned potential and then loosely by DFT, which in a few left the potential's cell as it was.", "In our tests the cohesive energies of 22 transition metals missed by 0.4 eV per atom on average, and a compound carries its elements' errors in proportion.", "The states at the Fermi level are averaged over about 0.1 eV.", "A label such as La1 counts that element's sites, in the structure's order.", "Our list of phases has no other structure of this formula, so none was compared.", "r²SCAN can give a metal moments that are too large, or that the real one lacks, and can choose the wrong order."], "structure": {"cell": {"a": 10.931, "c": 5.227}, "sites": [["La", "8h", 0.3386, 0.3386, 0], ["La", "8i", 0.3269, 0, 0], ["Ti", "2a", 0, 0, 0]], "relaxed_in": "r²SCAN", "before_relaxation": {"source": "a guess, made by putting other elements into a known structure and scaling its cell", "space_group": "I4/mmm", "cell": {"a": 10.839, "c": 5.124}, "sites": [["La", "8h", 0.3363, 0.3363, 0], ["La", "8i", 0.3312, 0, 0], ["Ti", "2a", 0, 0, 0]]}}, "values": {"formation_energy_eV_per_atom": 0.092, "energy_above_hull_meV_per_atom": 92, "cohesive_energy_eV_per_atom": 3.92, "band_gap_eV": 0.0, "states_at_fermi_level_per_eV_per_atom": 1.26, "unenhanced_sommerfeld_coefficient_mJ_per_K2_per_mol_of_atoms": 2.98, "density_g_per_cm3": 6.16, "volume_Å3_per_atom": 34.7, "magnetic_order": "ferromagnetic", "kind_of_order_is_decided_in_this_method": true, "net_moment_μB_per_formula_unit": 0.74, "dimensions_of_bonding": 3, "is_polar": false, "nearest_neighbours_Å": {"La–La": 3.53, "La–Ti": 3.57}, "neighbours": {"La1": "10 La at 3.53 to 3.79 Å and 2 Ti at 3.61 Å [cuboctahedron]", "La2": "1 Ti at 3.57 Å and 11 La at 3.64 to 3.78 Å [cuboctahedron]", "Ti": "12 La (4 at 3.57 and 8 at 3.61 Å) [cuboctahedron]"}, "lowest_mixture_of_other_formulas": [{"formula": "La", "share_of_atoms": 0.889}, {"formula": "Ti", "share_of_atoms": 0.111}], "energy_above_that_mixture_meV_per_atom": 92}, "notes_on_the_results": {"notes": ["DFT reaches this structure both by itself and after a learned potential has taken the relaxation's first steps. No distortion of lower symmetry was looked for, except any that an order of spins or orbitals brings, so the crystal may be unstable against one.", "The formation energy is relative to double hcp La and ω-Ti (lower in r²SCAN than its usual form)."]}, "run_times": {"relaxation_and_ground_state": ["The learned potential PET-MAD, first guess at the structure, which DFT may not use (9 atoms): 12 s on 4 vCPUs (AMD EPYC).", "r²SCAN single point, 5 runs (9 atoms): from 15 s (160 k-points, light settings) to 36 s (45 k-points, spin-polarised) on 4 vCPUs (AMD EPYC), summing to 2.4 min.", "r²SCAN single point, 8 runs (spin-polarised): from 15 s (18 atoms, 80 k-points, light settings) to 2.3 min (36 atoms, 80 k-points) on 16 vCPUs (AMD EPYC), summing to 8.0 min.", "r²SCAN relaxation, 6 runs (spin-polarised): from 15 s (9 atoms, 160 k-points, 2 steps) to 5.1 min (36 atoms, 40 k-points, 4 steps) on 16 vCPUs, summing to 15 min.", "r²SCAN relaxation (9 atoms, 48 k-points, spin-polarised, 4 steps): 30 s on 4 vCPUs (AMD EPYC).", "r²SCAN single point with band energies (9 atoms, 320 k-points, bands at 82 k-points, spin-polarised): 32 s on 16 vCPUs (AMD EPYC).", "Together these used 6.4 vCPU-hours."]}}